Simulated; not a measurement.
{"what": "Modifying a surface, as before an etch: OH replaced by F, on α-quartz SiO₂(10-10) with 7.6 vicinal silanols per nm²", "coverage": "1 exchange in the cell, which is 0.8 per nm², or 1/5 for each (1×1) cell of the unreconstructed face", "series": "The coverage changes, through 1, 3, 7 and 10 in the cell.", "method": "Plane-wave PAW DFT in our DFT code, with a smooth cutoff centred on 570 eV, a Γ-centred 2×2 mesh, a dipole correction, and Gaussian smearing of 0.02 eV, extrapolated to zero. Slabs and gases were relaxed in r²SCAN+rVV10. RPBE, rev-vdW-DF2 and HSE06 are single points on the r²SCAN+rVV10 structures and lattice, and of those only rev-vdW-DF2 has dispersion. The cell keeps the untreated lattice, so a modified layer can be strained. Energies have no zero-point, thermal or spin–orbit terms, and none is a barrier. Each slab's energy had a search for lower electronic states, spin-polarised ones included (a lighter one in HSE06). Each gas is the lowest of a few shapes, in each functional's own lowest spin, which needn't be the measured ground state.", "starting_surface": "H₂₀O₇₀Si₃₀, over 130.8 Å². The slab was cut from the bulk crystal, with six planes of Si. Its lowest layers are held at the bulk's places, and their cut bonds are capped with OH. Its top was annealed with the learned potential PET-MAD-S 1.6, and r²SCAN+rVV10 then chose among several forms.", "search": "Basin hopping with short anneals, on the learned potentials PET-MAD-XS and PET-MAD-S (1.6), which have no spin, tried 4,190 structures, with the added atoms on the surface, in its bonds and beneath it. The lowest structures with other added elements were also tried here, first on a learned potential. The surface's own atoms could move, but none was added or lost beyond the exchange, which fixes only the net composition. A structure didn't count if a molecule had come off (but for a hydride that hydrogen bonds hold), if two like added atoms had bonded, if one lay among the held atoms, or if it stood over 6 Å above the starting top. DFT calculated 14 of them and relaxed 10, with PET-MAD-S choosing the optimiser's steps. The lowest in this cell needn't be the real surface's form, nor one that it can reach.", "known_errors": "This surface's values haven't been checked against measurements. On elemental metals, r²SCAN+rVV10 overbound 14 measured adatoms by a mean 12% of their bonds (0.41 eV), and RPBE erred by 5%. Against nine measured enthalpies of reactions among main-group gases, the bare electronic energies were off by a mean 2% (0.16 eV) in r²SCAN+rVV10, 8% in RPBE, 5% in rev-vdW-DF2 and 2% in HSE06. Against four of tungsten's fluorides, which also lack spin–orbit coupling, r²SCAN+rVV10 overbound by a mean 7% (0.9 eV). Removal energies haven't been checked against measurements, and aren't etch rates. They can jump by several eV between coverages, with how well the hole heals. Of about 1,600 whose remaining atoms another calculation also reached, a fifth were over 10% lower with the rest in its lowest known form. RPBE's removal energies can be far below the others'. In one test each on Si, TiN and HfO₂, relaxing the slabs in RPBE at its own volume raised them by 1, 5 and 19% (up to 0.65 eV), which closed under a fifth of that difference. A second search, twice as hard and from another seed, ended over 0.05 eV a cell above or below the first in 3 of 78 plain overlayers, and in 33 of 76 rebuilt layers. Those 33 differed by a median 3% of the mean reaction energy (0.04 eV), and four by over 10%. On the same structures and one k-point, VASP differed from our DFT code by a mean 0.7% in both 173 reaction energies (0.01 eV) and 100 removal energies (0.03 eV).", "lowest_structure_in_r²SCAN+rVV10": "The added atoms lie on the surface, and break none of its back bonds.", "reaction_energies_eV (negative is downhill)": [{"reaction": "OH(surface) + HF(g) → F(surface) + H₂O(g)", "mean_from_the_starting_surface": {"r²SCAN+rVV10": -0.18, "RPBE": -0.22, "rev-vdW-DF2": -0.12, "HSE06": -0.17}, "methods_on_its_sign": "they agree"}, {"reaction": "OH(surface) + 1/2 F₂(g) → F(surface) + 1/2 O₂(g) + 1/2 H₂(g)", "mean_from_the_starting_surface": {"r²SCAN+rVV10": -0.5, "RPBE": -0.56, "rev-vdW-DF2": -0.4, "HSE06": -0.46}, "methods_on_its_sign": "they agree"}], "the_modified_layer": {"about": "All in r²SCAN+rVV10, as means over each group. For the surface's own atoms, two numbers are the values before and after the modification. Bonds are judged by distance. A back bond joins two of the starting surface's atoms, other than H and terminal groups, and counts as broken once it's 25% longer or another atom has gone into it. ICOHP (more negative for a stronger covalent bond, and not a bond energy) and the bond order ICOBI come from our DFT code's own, still provisional projection, and compare only between bonds of the same elements. Bader's charges are left out where their basins are in doubt. Löwdin's depend on the projection, and show only trends.", "added_atoms": [{"atoms": "1 F, bonded to 1 Si", "height_over_those_Å": 1.16, "Bader_charge_e": -0.87, "Löwdin_charge_e": -0.47, "F–Si": {"length_Å": 1.593, "ICOHP_eV": -8.73, "ICOBI": 0.63}}], "lowest_and_highest_added_atom_over_the_starting_top_Å": [-0.44, -0.44], "mean_distance_to_the_nearest_like_added_atom_Å": {"F": 11.12}, "the_surface's_atoms": [{"atoms": "1 Si, bonded to 1 F of the added atoms", "rise_Å": -0.1, "Bader_charge_e": [3.36, 3.37], "change_of_Löwdin_charge_e": 0.07, "back_bonds_an_atom": {"before": 3.0, "kept": 3.0}, "kept_back_bonds": {"to": "O", "length_Å": [1.612, 1.602], "ICOHP_eV": [-9.13, -9.33], "ICOBI": [0.762, 0.785]}}], "broken_back_bonds_in_the_cell": 0}, "levels_eV": {"about": "The edges are the highest filled and lowest empty levels on the mesh, from the vacuum over the top face. The whole slab's are often states of its untreated back, so the upper half's take only levels with a third or more of their weight above about the starting slab's middle, and can jump by 1 eV or more as a level crosses that share. They are a thin slab's, which may be surface states, and aren't the bulk's ionisation energy or electron affinity.", "edges": {"r²SCAN+rVV10": {"before": {"whole_slab": [-8.49, -2.05], "upper_half": [-8.49, -2.05]}, "after": {"whole_slab": [-8.41, -2.13], "upper_half": [-8.41, -1.62]}}, "HSE06": {"before": {"whole_slab": [-9.4, -1.85], "upper_half": [-9.4, -1.43]}, "after": {"whole_slab": [-9.34, -1.94], "upper_half": [-9.34, -1.48]}}}, "rise_of_the_vacuum_level_over_the_held_atoms'_potential": {"r²SCAN+rVV10": 0.09, "RPBE": 0.09, "rev-vdW-DF2": 0.09, "HSE06": 0.09}}, "other_structures": {"others_that_r²SCAN+rVV10_relaxed_to_within_0.01_to_0.2_eV_a_cell": 2, "some_with_other_sites_or_bonds (which needn't be the next lowest)": [{"r²SCAN+rVV10_energy_above_this_one_eV_a_cell": 0.56, "added_atoms": "1 F bonded to 1 Si. Broken bonds of the surface's own: 1."}]}, "structure": {"about": "Relaxed in r²SCAN+rVV10, in Cartesian Å, and without its 65 deepest atoms.", "cell": [[11.121, 0.0, 0.0], [0.937, 11.766, 0.0], [0.0, 0.0, 29.0]], "added": ["F 2.23 1.62 10.57"], "others": ["H 3.69 11.69 11.10", "O 9.85 1.40 11.05", "O 4.17 10.85 11.04", "H 1.23 7.06 11.04", "O 5.87 3.80 11.03", "H 5.45 4.69 11.03", "O 1.66 6.18 11.03", "H 9.54 2.33 11.02", "O 8.50 8.54 11.02", "H 8.09 9.43 11.01", "H 10.70 8.68 11.00", "H 3.83 6.35 10.99", "H 6.51 11.08 10.98", "H 8.08 4.08 10.97", "O 11.63 8.62 10.72", "O 4.76 6.28 10.71", "O 9.00 3.96 10.68", "O 7.42 10.98 10.67", "O 11.96 11.15 9.92", "O 5.11 8.79 9.88", "O 2.56 4.08 9.88", "O 6.83 1.73 9.86", "O 9.41 6.46 9.85", "Si 1.51 5.30 9.68", "Si 9.98 0.59 9.68", "Si 4.07 10.00 9.67", "Si 8.36 7.66 9.67", "Si 5.81 2.96 9.66", "Si 1.03 9.60 9.52", "Si 5.32 7.24 9.51", "Si 9.60 4.90 9.49", "Si 7.01 0.18 9.45", "Si 2.79 2.57 9.42", "O 6.90 6.99 9.40", "O 11.18 4.64 9.39", "O 2.62 9.35 9.36", "O 4.36 2.32 9.29", "O 9.51 11.66 9.22", "O 10.55 1.54 8.48", "O 6.30 3.90 8.44", "O 4.56 10.93 8.43", "O 1.98 6.21 8.42", "O 8.80 8.57 8.39", "O 11.38 9.26 8.14", "O 4.56 6.89 8.13", "O 7.12 11.62 8.10", "O 8.87 4.56 8.08", "O 1.99 2.19 8.08", "Si 0.62 1.63 7.41", "Si 3.22 6.33 7.40", "Si 10.06 8.69 7.40", "Si 7.52 3.99 7.39", "Si 5.79 11.04 7.39"]}, "run_times": ["r²SCAN+rVV10 relaxation of the starting surface in our DFT code, with other functionals' single points (120 atoms): 678 s on 16 vCPUs (Intel Xeon).", "r²SCAN+rVV10 relaxations of a gas in our DFT code, with other functionals' single points, 5 runs (2 to 3 atoms): 29 to 1,851 s each on 8 vCPUs (AMD EPYC).", "r²SCAN+rVV10 relaxations with the treatment undone, in our DFT code (120 atoms): 637 s on 16 vCPUs (AMD EPYC 9755).", "HSE06 single points in our DFT code, from r²SCAN+rVV10's states, 2 runs (119 to 120 atoms): 33 to 42 s each on one H100.", "basin hopping on the learned potentials PET-MAD-XS and PET-MAD-S (1.6), 2 runs (119 atoms): 1,285 to 2,018 s each on 16 vCPUs (AMD EPYC, Intel Xeon).", "r²SCAN+rVV10 relaxations of a coverage's candidates in our DFT code, with other functionals' single points (119 atoms): 2,738 s on 16 vCPUs (Intel Xeon 6975P-C).", "relaxations with a learned potential, and not DFT (119 atoms): 1 s on one shared H100.", "a look for atoms to remove, on the learned potential PET-MAD-S (1.6): 1 s on 16 vCPUs (AMD EPYC 9755)."]}